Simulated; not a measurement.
{"formula": "Cs2Cd3Cl8", "space_group": "C2/m", "property": "Bader charges", "method": {"name": "r²SCAN+rVV10, with Bader's analysis of the density", "program": "our DFT code", "known_error": "In our tests on over 100 crystals, our DFT code's and VASP's mean charges of an element differed by 0.01 e in the median, and by about 0.3 e at most, in perchlorates, where our DFT code's match a calculation with all the electrons."}, "notes": ["A Bader charge is not an oxidation state: in a salt it's usually smaller, and in an alloy it also counts how the atoms share the space.", "Our own script averages the atoms' charges, and gives any maximum of the density on a bond between two like atoms of a non-metal or metalloid to those atoms.", "The remaining notes are on the crystal's structure and ground state.", "The gap of a halide in r²SCAN+rVV10 is typically 25 to 35% too narrow, by our tests."], "values": {"mean_charges_e": {"Cs": 0.88, "Cd": 1.23, "Cl": -0.68}, "mean_basin_volumes_Å3": {"Cs": 38.3, "Cd": 16.0, "Cl": 32.3}}, "structure": {"cell": {"a": 16.414, "b": 7.823, "c": 6.803, "beta": 107.02}, "sites": [["Cs", "4i", 0.2629, 0, 0.8281], ["Cd", "2a", 0, 0, 0], ["Cd", "4h", 0, 0.2591, 0.5], ["Cl", "4i", 0.0927, 0, 0.3973], ["Cl", "4i", 0.396, 0, 0.5382], ["Cl", "8j", 0.0895, 0.2325, 0.8849]], "relaxed_in": "r²SCAN+rVV10", "starting_structure": "a calculated one from the Alexandria database"}, "ground_state": {"method": "r²SCAN+rVV10", "program": "our DFT code", "energy_above_hull_meV_per_atom": 50, "magnetic_order": "none"}, "notes_on_the_results": {"notes": ["The basins leave out 8% of the cell, where the density is under 0.001 electrons per bohr³."]}, "run_times": {"this_property": ["Our DFT code, r²SCAN+rVV10 single point with Bader charges (13 atoms, 120 k-points): 15 s on 16 vCPUs (Intel Xeon)."]}}